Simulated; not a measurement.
{"fragment": "Al(CH3)F2", "formula": "AlCH3F2", "face": "W(110)", "about": "Part of a network of reactions for the thermal atomic layer deposition of W on itself. The slab was cut from the crystal at rev-vdW-DF2's lattice (a = 3.172 Å), and is 6.7 Å thick, with its lowest 50% of atoms held. In rev-vdW-DF2's tests of this slab with Cl, CO and an adatom, a finer k-mesh than the energies' moved an energy of adsorption by up to 0.04 eV (2.1%), a wider cell (where the site was the same) by 0.010 eV (0.5%), and more held layers by 0.02 eV (0.8%), where the percentages are of those energies' mean size.", "method": "Plane-wave PAW DFT. rev-vdW-DF2 made the structures and vibrations, from starts that learned potentials proposed, and r²SCAN+rVV10, optB88-vdW and RPBE are single points on those structures. optB88-vdW is close kin to rev-vdW-DF2, so their agreement shows little, and RPBE has no dispersion, so it binds large fragments too weakly. A star marks what is adsorbed. Each fragment is alone in its cell on a clean face, where a film that grows is crowded and rough. Energies are electronic, with no zero-point energy unless they say so. The slab is W64, with its lowest 32 atoms held, in a cell of 1.14 nm² by 25 Å, with a dipole correction. Its k-mesh is 3×3 for structures and 3×3 for energies, which are extrapolated from a Gaussian smearing of 0.2 eV. Each energy had a search for lower electronic states. rev-vdW-DF2's also tested for a magnet, and the other methods have spin only where it found one. Free molecules and solids were relaxed in rev-vdW-DF2 too, in cells and meshes of their own, and each method has one cutoff for them and the slab. Atoms count as bonded within 1.22 times the sum of their covalent radii plus 0.1 Å, and hollows of different stacking aren't told apart. Wavenumbers are with the slab held still, so by the reduced mass the stretch of a bond to one of its atoms is too low, by up to about half where that atom is much the lighter.", "search": "The learned potential PET-MAD relaxed 112 starts, which were made by docking it at random sites. It then tried 64 changes to the lowest. Another learned potential relaxed 144 more starts. DFT relaxed 5 of the proposed structures.", "known_errors": ["Against 9 binding energies of H, O and small molecules on Ru, Rh and Ir, derived from measurements, the mean absolute error was 0.33 eV (29% of the mean size) in rev-vdW-DF2, 0.49 (43%) in r²SCAN+rVV10, 0.33 (29%) in optB88-vdW and 0.29 (25%) in RPBE. In rev-vdW-DF2, all of them were too strong. RPBE's error is mostly that of NH₃ and two alkanes, which it binds too weakly or not at all. In rev-vdW-DF2, 7 differences between them of over 0.2 eV (0.61 on average) were 25% off, and 100% had the right sign. So rev-vdW-DF2 missed our pass mark (0.2 eV and 25%, with differences under 50% off and 85% right in sign). Trends between faces are barely tested. No measured case had a halogen, a precursor or a large ligand, or was on Mo or a compound.", "In all 26 whole reactions that were checked against tabulated enthalpies (of metal halides, carbonyls and RuO₄), all four methods put the way from the gaseous precursor to the film too far uphill, by a mean 1.6 to 1.9 eV a molecule (47% to 57% of the mean size). Their spread doesn't show this error, and how it's shared among the steps is unknown.", "A random 75 early fragments were searched again, about three times as hard and from another seed. In rev-vdW-DF2 that found a state over 0.1 eV lower (3% of a mean formation energy) in 6 of them, by at most 0.8 eV. The larger ones among them had had about 50 to 65 starts on PET-MAD, where later ones have 112."], "first_starts_that_became_something_else_on_PET-MAD": {"AlF2* + CH3*": 8, "Al(CH3)F* + F*": 2, "Al(CH2)F2* + H*": 1}, "adsorption_energy_eV": {"reaction": "Al(CH3)F2(g) → Al(CH3)F2*", "rev-vdW-DF2": -1.86, "r²SCAN+rVV10": -2.25, "optB88-vdW": -1.89, "RPBE": -1.11, "range": "1.14 eV, 64% of their mean size (0.39 eV without RPBE)", "signs": "agree"}, "formation_energy_eV": {"reaction": "Al(solid) + CH4(g) + 2 HF(g) → Al(CH3)F2* + 1.5 H2(g)", "rev-vdW-DF2": -3.91, "r²SCAN+rVV10": -4.27, "optB88-vdW": -4.23, "RPBE": -2.99, "range": "1.28 eV, 33% of their mean size (0.36 eV without RPBE)", "signs": "agree"}, "desorption": {"about": "Whole, by detailed balance with an ideal gas, assuming that every collision sticks with no barrier, on 15 sites a nm². It may react sooner. The adsorbate's atoms vibrate harmonically on a rigid slab, with imaginary modes and those under 50 cm⁻¹ raised to that, which understates the entropy of what is loosely bound.", "°C": [200, 300, 400], "rev-vdW-DF2_zero_point_change_on_adsorbing_eV": 0.01, "free_energy_of_adsorption_at_10_Pa_eV": {"rev-vdW-DF2": [-0.53, -0.27, -0.01], "r²SCAN+rVV10": [-0.92, -0.66, -0.4], "optB88-vdW": [-0.56, -0.3, -0.04], "RPBE": [0.21, 0.47, 0.74]}, "log10_rate_constant_per_s": {"rev-vdW-DF2": [-1.7, 1.6, 3.8], "r²SCAN+rVV10": [-5.9, -1.9, 0.9], "optB88-vdW": [-2.0, 1.3, 3.6], "RPBE": [6.2, 8.1, 9.4], "range": [12.1, 10.0, 8.5], "range_without_RPBE": [4.2, 3.5, 2.9]}}, "in_rev-vdW-DF2": {"bonded": "Al to 3 W; F to 1 W (×2)", "bonds_to_the_slab_Å": {"Al1–W(s)": [2.76, 2.96, 2.96], "F6–W(s)": [2.21], "F7–W(s)": [2.21]}, "own_bonds_Å": {"Al1–C2": 1.95, "C2–H3": 1.1, "C2–H4": 1.1, "C2–H5": 1.1, "Al1–F6": 1.79, "Al1–F7": 1.79}, "bader_charge_e": -0.19, "bader_charges_e": {"Al1": 2.19, "C2": -0.71, "H3": 0.01, "H4": 0.01, "H5": 0.01, "F6": -0.85, "F7": -0.85}, "work_function_eV": {"clean": 5.02, "with_it": 4.96}, "d_band_centre_of_the_bonded_atoms_when_clean_eV": 0.0, "largest_move_of_a_slab_atom_Å": 0.1, "wavenumbers_cm-1": "69 76 97 108 114 155 189 208 275 335 491 543 649 659 673 1168 1392 1403 2936 3015 3027", "poses_and_their_eV_above_it_on_the_structures_mesh": [["Al to 3 W; F to 1 W (×2)", 0.0], ["Al to 3 W; F to 1 W (×2)", 0.04], ["Al to 3 W; C to 1 W; F to 1 W", 0.22]], "structure_Å": "Al1 0.00 0.00 2.41; C2 -0.83 0.58 4.08; H3 -0.86 1.68 4.14; H4 -0.26 0.21 4.94; H5 -1.86 0.21 4.16; F6 0.12 -1.79 2.29; F7 1.72 0.49 2.29; W(s) -1.07 0.76 -0.02; W(s) -0.16 -1.84 0.10; W(s) 1.68 0.77 0.10"}, "doubts": ["Some of these results are doubtful; see the notes after them."], "notes_on_the_results": {"doubts": ["In DFT 1 of its 5 starts didn't stay whole, and the lowest of those became AlF2* + CH3*, so this minimum may be a high and short-lived one, whose energy is no guide to how strongly the face binds it."]}, "run_times": ["a search for a fragment's poses with the learned potential PET-MAD (71 atoms): 455 s on 16 vCPUs (AMD EPYC).", "relaxations with a learned potential, and not DFT (71 atoms): 26 s on one shared H100.", "rev-vdW-DF2 relaxation of a slab, 6 runs (64 to 71 atoms): 78 to 901 s each on 16 vCPUs (Intel Xeon).", "rev-vdW-DF2 single point on a slab, with a search for lower electronic states, 3 runs (64 to 71 atoms): 122 to 400 s each on 16 vCPUs (AMD EPYC, Intel Xeon).", "r²SCAN+rVV10 single point on a slab, with a search for lower electronic states, 2 runs (64 to 71 atoms): 151 to 208 s each on 16 vCPUs (AMD EPYC).", "optB88-vdW single point on a slab, with a search for lower electronic states, 2 runs (64 to 71 atoms): 45 to 124 s each on 16 vCPUs (AMD EPYC, Intel Xeon).", "RPBE single point on a slab, with a search for lower electronic states, 2 runs (64 to 71 atoms): 29 to 130 s each on 16 vCPUs (AMD EPYC, Intel Xeon).", "rev-vdW-DF2 force constants of an adsorbate by finite differences in the DFT code, 2 runs (71 atoms): 466 to 3,045 s each on 16 vCPUs (AMD EPYC, Intel Xeon)."]}